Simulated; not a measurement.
{"formula": "RbZnScCl6", "space_group": "P-31c", "property": "effective masses", "method": {"name": "r²SCAN+rVV10 without spin–orbit coupling or phonons, as the bare bands' conductivity masses, averaged over each edge's carriers at 300 K", "program": "The DFT code and BoltzTraP2 26.3.1"}, "notes": ["A carrier's mass is the harmonic mean over directions.", "The distance to the next band is the least at one k-point, among the states within 0.1 eV of the edge.", "Spin–orbit coupling splits a degenerate valence top, and can make the holes' density-of-states mass lighter.", "Values are capped at 50 mₑ. A heavier mass is only rough, and the interpolation's noise can make it far too light.", "The remaining notes are on the crystal's structure and ground state.", "The gap of a halide in r²SCAN+rVV10 is typically 25 to 35% too narrow, by our tests."], "caution": "Some of these results are doubtful; see the notes after them.", "values": {"electron_mass_mₑ": 4.3, "electron_masses_by_direction_mₑ": {"in the ab plane": 2.9, "along c": "over 50"}, "electron_density_of_states_mass_mₑ": 4.6, "effective_density_of_conduction_states_at_300_K_per_cm3": 2.5e+20, "conduction_bottom_at": "Γ", "distance_to_the_next_conduction_band_eV": 0.0, "hole_mass_mₑ": 6.7, "hole_masses_by_direction_mₑ": {"in the ab plane": 4.6, "along c": "over 50"}, "hole_density_of_states_mass_mₑ": 12, "effective_density_of_valence_states_at_300_K_per_cm3": 1e+21, "valence_top_at": "Γ", "distance_to_the_next_valence_band_eV": 0.0}, "structure": {"cell": {"a": 6.407, "c": 14.458}, "sites": [["Rb", "2b", 0, 0, 0], ["Zn", "2c", "1/3", "2/3", 0.25], ["Sc", "2d", "2/3", "1/3", 0.25], ["Cl", "12i", 0.0037, 0.3722, 0.1519]], "relaxed_in": "r²SCAN+rVV10", "starting_structure": "a calculated one from the Alexandria database"}, "ground_state": {"method": "r²SCAN+rVV10", "program": "dft", "energy_above_hull_meV_per_atom": 32, "magnetic_order": "none"}, "notes_on_the_results": {"notes": ["Electrons, whose edge lies at Γ: 2.92 mₑ in the ab plane and 130 along c, with a harmonic mean of 4.34. Their density-of-states mass, with all bands and valleys, is 4.64 mₑ. At the edge's own wavevector, the next band lies 0.02 eV higher. Among the states within 0.1 eV of the edge, that vertical distance falls to zero.", "Holes, whose edge lies at Γ: 4.56 mₑ in the ab plane and 84 along c, with a harmonic mean of 6.65. Their density-of-states mass, with all bands and valleys, is 11.7 mₑ. Two bands meet at the edge, to within 5 meV."], "on_the_method": {"known_error": "We have no test on bands as narrow as its electrons' and holes', whose masses depend strongly on the functional, and whose real carriers often hop as small polarons."}}, "run_times": {"this_property": ["r²SCAN+rVV10 single point with band energies, 5 runs (18 atoms, 32 k-points): from 7 s (bands at 20 k-points) to 73 s (bands at 320 k-points) on 16 vCPUs, summing to 2.4 min.", "BoltzTraP2, band interpolation and Boltzmann transport (18 atoms, 16 bands, 129 irreducible k-points): 5 s on 4 vCPUs (AMD EPYC).", "Together these used 38 vCPU-minutes."]}}